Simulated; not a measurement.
{"formula": "ZrPtAl", "space_group": "P-62m", "property": "phonon spectrum", "method": {"name": "harmonic phonons by finite displacements in r²SCAN", "program": "The DFT code for the forces and phonopy 4.13 for the interpolation, with our own scripts for the force constants and sums", "known_error": "In our tests on crystals that r²SCAN makes metals without moments, the entropy at 298 K was typically 2% from the measured one and at worst 13% too low (13 crystals), the highest optical frequency at Γ, without any longitudinal shift, typically 4% and at worst 14% (14), and the zone's boundary wasn't tested."}, "notes": ["The force constants are from frozen waves at 6 distinct wavevectors, on a superlattice that is at least 13 Å across.", "The electrons are smeared by 0.15 eV, which weakens any anomaly that comes from the Fermi surface.", "The sums over the modes are given whether or not the crystal survives to each temperature, and leave out anharmonicity, thermal expansion and the electrons' part.", "The k-points can move a metal's low modes far: in our tests a denser mesh raised one by half in one metal, and made a large imaginary one real in another.", "An instability that the Fermi surface causes between the calculated wavevectors could be missed, as could a weak one to a uniform strain.", "The Debye temperature is that of a Debye spectrum with the same mean frequency, and can lie far from the usual one, which rests on the sound waves.", "The dispersion's lines are in the reciprocal axes of the conventional cell, and run from Γ up to the wave that doubles the primitive cell. A point with * is interpolated, which is least sure for the lowest branches, and can make a real mode imaginary.", "The values leave out spin–orbit coupling."], "structure": {"cell": {"a": 6.801, "c": 3.984}, "sites": [["Zr", "3f", 0.4145, 0, 0], ["Pt", "1a", 0, 0, 0], ["Pt", "2d", "1/3", "2/3", 0.5], ["Al", "3g", 0.7524, 0, 0.5]], "relaxed_in": "r²SCAN", "starting_structure": "a calculated one from the Materials Project"}, "values": {"has_imaginary_modes": false, "highest_frequency_cm-1": 344, "optical_frequencies_at_gamma_cm-1": [89, 100, 100, 101, 112, 112, 138, 138, 139, 139, 141, 151, 167, 172, 172, 270, 270, 272, 280, 280, 298, 298, 302, 341], "frequencies_at_zone_boundary_cm-1": {"M": [63, 66, 71, 72, 92, 97, 103, 109, 124, 135, 141, 142, 145, 146, 149, 158, 171, 179, 262, 267, 272, 278, 288, 292, 292, 299, 337], "L": [68, 78, 91, 91, 97, 99, 106, 111, 132, 132, 132, 138, 142, 146, 147, 151, 169, 169, 260, 273, 279, 294, 294, 295, 296, 321, 339], "A": [80, 92, 92, 92, 92, 107, 107, 108, 131, 131, 136, 136, 136, 150, 150, 154, 163, 187, 261, 267, 267, 296, 296, 302, 302, 315, 340]}, "dispersion_cm-1": {"(ζ, 0, 0)": {"ζ = 0": [0, 0, 0, 89, 100, 100, 101, 113, 113, 138, 138, 139, 139, 141, 151, 167, 172, 172, 270, 270, 272, 280, 280, 298, 298, 302, 341], "ζ = 1/4*": [33, 40, 65, 85, 90, 95, 99, 115, 120, 135, 137, 140, 142, 148, 150, 158, 174, 176, 266, 268, 272, 279, 282, 296, 299, 299, 339], "ζ = 1/2": [63, 66, 71, 72, 92, 97, 103, 109, 124, 135, 141, 142, 145, 146, 149, 158, 171, 179, 262, 267, 272, 278, 288, 292, 292, 299, 337]}, "(ζ, ζ, 0)": {"ζ = 0": [0, 0, 0, 89, 100, 100, 101, 113, 113, 138, 138, 139, 139, 141, 151, 167, 172, 172, 270, 270, 272, 280, 280, 298, 298, 302, 341], "ζ = 1/3*": [71, 71, 76, 76, 80, 91, 112, 112, 115, 135, 142, 142, 146, 146, 148, 166, 166, 179, 265, 266, 266, 284, 284, 291, 296, 296, 336], "ζ = 1/2": [63, 66, 71, 72, 92, 97, 103, 109, 124, 135, 141, 142, 145, 146, 149, 158, 171, 179, 262, 267, 272, 278, 288, 292, 292, 299, 337]}, "(0, 0, ζ)": {"ζ = 0": [0, 0, 0, 89, 100, 100, 101, 113, 113, 138, 138, 139, 139, 141, 151, 167, 172, 172, 270, 270, 272, 280, 280, 298, 298, 302, 341], "ζ = 1/4": [58, 58, 77, 82, 100, 100, 112, 112, 119, 135, 135, 137, 137, 140, 160, 161, 161, 178, 267, 267, 268, 290, 290, 299, 299, 306, 344], "ζ = 1/2": [80, 92, 92, 92, 92, 107, 107, 108, 131, 131, 136, 136, 136, 150, 150, 154, 163, 187, 261, 267, 267, 296, 296, 302, 302, 315, 340]}}, "density_of_states": {"bin_width_cm-1": 20, "percent_of_modes": [0, 1, 2, 7, 11, 9, 14, 14, 8, 0, 0, 0, 0, 11, 15, 3, 3, 1]}, "mean_frequency_cm-1": 177, "mean_frequency_by_element_cm-1": {"Zr": 148, "Pt": 105, "Al": 279}, "debye_temperature_of_the_mean_frequency_K": 340, "widest_gap_cm-1": 72, "branch_groups": [{"branches": 18, "range_cm-1": [0, 187], "kinetic_energy_percent": {"Pt": 49, "Zr": 48}}, {"branches": 8, "range_cm-1": [259, 321], "kinetic_energy_percent": {"Al": 93}}, {"branches": 1, "range_cm-1": [336, 344], "kinetic_energy_percent": {"Al": 96}}], "zero_point_energy_meV_per_atom": 33.0, "vibrational_free_energy_meV_per_atom": {"50 K": 32, "100 K": 29, "200 K": 10, "298 K": -19, "600 K": -151, "1000 K": -386}, "vibrational_entropy_J_per_K_mol_atoms": {"50 K": 3.4, "100 K": 11.1, "200 K": 24.0, "298 K": 32.9, "600 K": 49.7, "1000 K": 62.3}, "isochoric_heat_capacity_J_per_K_mol_atoms": {"50 K": 7.2, "100 K": 15.2, "200 K": 21.4, "298 K": 23.2, "600 K": 24.5, "1000 K": 24.8}, "isochoric_specific_heat_at_298_K_J_per_g_K": 0.222, "mean_on_site_force_constant_N_per_m": {"Zr": 126, "Pt": 145, "Al": 128}, "rms_displacement_along_one_axis_at_298_K_Å": {"Zr": 0.074, "Pt": 0.073, "Al": 0.077}, "rms_displacement_along_one_axis_at_0_K_Å": {"Zr": 0.037, "Pt": 0.031, "Al": 0.049}, "rms_displacement_by_axis_at_298_K_Å": {"Zr": {"c": 0.076, "perpendicular to c": 0.073}, "Pt": {"c": 0.077, "perpendicular to c": 0.07}, "Al": {"c": 0.077, "perpendicular to c": 0.077}}}, "ground_state": {"method": "r²SCAN", "program": "dft", "energy_above_hull_meV_per_atom": 0, "magnetic_order": "none"}, "notes_on_the_results": {"notes": ["The zone's boundary is listed only where a wave doubles the cell. The softest mode there has 74% of its kinetic energy on Pt and 18% on Zr, and moves the atoms mostly perpendicular to c. Pt moves furthest."]}, "run_times": {"this_property": ["r²SCAN single point (9 atoms, 1,024 k-points): 31 s on 4 vCPUs (AMD EPYC).", "r²SCAN single point, 39 runs: from 36 s (9 atoms, 1,024 k-points) to 3.5 min (36 atoms, 256 k-points) on 16 vCPUs, summing to 63 min.", "phonopy, phonon spectrum and thermal properties from given force constants (9 atoms): 1 s on 4 vCPUs (AMD EPYC).", "phonopy, phonon density of states from given force constants (9 atoms): 2 s on 4 vCPUs (AMD EPYC).", "phonopy, phonon dispersion from given force constants (9 atoms): 1 s on 4 vCPUs (AMD EPYC).", "Together these used 17 vCPU-hours."]}}